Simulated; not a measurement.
{"formula": "Co3O3(PO4)", "space_group": "R3m", "property": "dielectric response", "method": {"name": "r²SCAN+U (U = 2.3 eV on Co) finite displacements for the vibrations and the Born charges, by forces and Berry phases, and HSE06 perturbation theory for the electronic permittivity, at 0 K, in its magnetic order", "program": "dft", "known_error": "In our tests of this method on magnetic insulators in which HSE06 gave a value, most of them with a U, the electronic permittivity was typically 5% from the measured one (12 crystals, whose mean errors reached 10%), and the static one typically 7% (15, many measured at room temperature, whose mean errors reached 21%)."}, "notes": ["Perturbation theory here doesn't take r²SCAN with spin, so the electronic permittivity is HSE06's, on the same structure.", "The indices and the reflectance, at normal incidence, hold well below the gap and above the vibrations, and the polarisability is by Clausius and Mossotti's relation. A single permittivity is a mean over directions, and the single index and the reflectance follow from the mean electronic permittivity. The principal indices are listed lowest first, and the birefringence is their spread.", "Tensors have x along a and y in the plane of a and b, and a Born tensor is that of the atom at its site's listed position, with a row for each direction of the field. An element's sites are numbered in the structure's order.", "The listed frequencies are harmonic, at Γ and transverse, with each degenerate set given once, and a negative one is imaginary. Stability away from Γ wasn't calculated.", "The remaining notes are on the crystal's structure and ground state.", "In our tests on oxides, the gap in r²SCAN with a U missed measured ones by 0.5 eV on average, and was about as often too wide as too narrow.", "r²SCAN+U can choose the wrong magnetic order, or give one to a crystal that really has none."], "values": {"static_permittivity": null, "electronic_permittivity": 5.09, "ionic_permittivity": null, "refractive_index": 2.26, "principal_refractive_indices": [2.177, 2.177, 2.404], "birefringence": 0.227, "reflectance_below_the_gap": 0.149, "electronic_polarisability_Å3_per_formula_unit": 16.9, "static_permittivity_tensor": null, "electronic_permittivity_tensor": [[4.74, 0, 0], [0, 4.74, 0], [0, 0, 5.78]], "born_charges_e": [{"site": "Co", "mean": 3.75, "tensor": [[3.62, -0.26, -0.69], [-0.26, 3.33, 0.4], [-0.82, 0.47, 4.29]]}, {"site": "P", "mean": 4.32, "tensor": [[4.18, 0, 0], [0, 4.18, 0], [0, 0, 4.61]]}, {"site": "O1", "mean": -2.35, "tensor": [[-1.74, 0, 0], [0, -1.74, 0], [0, 0, -3.56]]}, {"site": "O2", "mean": -2.39, "tensor": [[-2.06, -0.29, 1.1], [-0.29, -2.4, -0.63], [1.43, -0.83, -2.71]]}, {"site": "O3", "mean": -2.02, "tensor": [[-2.44, 0.65, -0.65], [0.65, -1.68, 0.37], [-0.83, 0.48, -1.93]]}], "infrared_active_frequencies_cm-1": [118, 184, 226, 259, 319, 340, 350, 355, 398, 491, 543, 576, 625, 674, 874, 1042, 1100], "permittivity_that_each_adds": null, "other_optical_frequencies_cm-1": [-71, 190, 475], "highest_polar_longitudinal_frequency_cm-1": 1158}, "structure": {"cell": {"a": 7.869, "c": 6.85}, "sites": [["Co", "9b", 0.1313, 0.8687, 0], ["P", "3a", 0, 0, 0.6018], ["O", "3a", 0, 0, 0.8346], ["O", "9b", 0.2097, 0.7903, 0.7883], ["O", "9b", 0.2258, 0.7742, 0.211]], "relaxed_in": "r²SCAN+U (U = 2.3 eV on Co)", "starting_structure": "a calculated one from the Open Quantum Materials Database"}, "ground_state": {"method": "r²SCAN+U", "program": "dft", "energy_above_hull_meV_per_atom": 69, "magnetic_order": "antiferromagnetic", "kind_of_order_is_decided_in_this_method": false}, "notes_on_the_results": {"notes": ["The static permittivity is too unsure to count as a result. A vibration at Γ is imaginary, at 71i cm⁻¹, so in r²SCAN+U the crystal would distort, unless zero-point motion or heat holds it. The ions' response holds only at a minimum. Moving the atoms along the vibration at 71i cm⁻¹ would lower the space group to R3. As calculated, the static permittivity would be 14.3 in the plane of a and b and 13.4 along c, with a mean of 14.0.", "The lowest optical vibration's kinetic energy is 83% O and 17% Co, and the highest one's 63% O and 37% P.", "By site, the lowest vibration's kinetic energy is 75% O3 and 17% Co.", "For comparison, the crystal was relaxed again and calculated wholly in PBEsol, with a U of 3.32 eV on Co. Its volume there is 0.5% smaller. Its gap on the k-mesh is then 1.11 eV. That gives a mean electronic permittivity of 7.85 and no firm static one, with the lowest vibration at 80i cm⁻¹. That relaxation, and any run in PBEsol with phonons or Berry phases, count in this record's times, but not in its values."]}, "run_times": {"this_property": ["r²SCAN+U finite-difference Γ-point phonons with their ground state (22 atoms, 72 k-points, spin-polarised): 7.1 min on 16 vCPUs (Intel Xeon).", "r²SCAN+U single point with Berry-phase polarisation, 17 runs (22 atoms, 5×5×5 k-mesh, spin-polarised): 7 to 83 s each on 16 vCPUs, summing to 9.7 min.", "HSE06 single point (22 atoms, 3×3×3 k-mesh, spin-polarised): 2.5 min on 16 vCPUs (Intel Xeon).", "HSE06 DFPT permittivity and Born charges with their ground state (22 atoms, 3×3×3 k-mesh, further k-points of its own for the field's response, spin-polarised): 5.1 min on 32 vCPUs (Intel Xeon).", "PBEsol+U single point, 5 runs (22 atoms, spin-polarised): from 12 s (3×3×3 k-mesh, light settings) to 55 s (175 k-points) on 4 vCPUs (Intel Xeon), summing to 2.0 min.", "PBEsol+U search for the lowest filling of the orbitals, 2 runs (22 atoms, 3×3×3 k-mesh, spin-polarised, light settings): 40 to 43 s each on 4 vCPUs (Intel Xeon).", "PBEsol+U relaxation (22 atoms, 50 k-points, spin-polarised, 6 steps): 8 s on 16 vCPUs (AMD EPYC).", "PBEsol+U single point with band energies, 2 runs (22 atoms, 175 k-points, spin-polarised): 22 s (bands at 50 k-points) and 25 s (bands at 29 k-points) on 16 vCPUs (Intel Xeon).", "PBEsol+U DFPT Γ-point phonons, permittivity and Born charges with their ground state (22 atoms, 108 k-points, further k-points of its own for the field's response, spin-polarised): 89 s on 16 vCPUs (AMD EPYC).", "Together these used 8.7 vCPU-hours."]}}